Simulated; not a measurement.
{"formula": "ZnInGaO4", "crystal": "ordered InGaZnO4", "space_group": "R3m", "property": "how much a point defect lowers the lattice thermal conductivity", "of": {"defect": "Si on O's site", "site": "3a (0, 0, 0.9232)", "charge": 4, "unpaired_electrons": 0, "guest's_distance_from_that_site_in_r²SCAN_Å": 3.08, "masses_amu": {"Si": 28.1, "O": 16.0}, "1e20_per_cm3_as_percent_of_the_atoms": 0.12}, "series": ["Defects on O's site in ordered InGaZnO4, at a charge of +4, as scatterers of heat", "Si on O's site in ordered InGaZnO4, at each charge, as a scatterer of heat", "Si on O's site in different crystals, at a charge of +4, as a scatterer of heat"], "method": {"programs": "VASP 6.6.1 for the forces, phono3py 4.13 for three-phonon scattering and the Boltzmann equation, FourPhonon 1.3 for four-phonon scattering, and our own scripts for the sum over the three lowest branches, isotope scattering (by Tamura's formula), relaxations, force constants and T-matrix", "steps": ["The defect's spin and starting structure were taken from a separate search of ours in VASP, among several structures.", "It was relaxed in r²SCAN in supercells of 63 and 175 sites, and from r²SCAN's structure in HSE06 and in PBEsol in 63, each at that method's own lattice constants, in a uniform background charge. Its distances and stretching constants are given for the large supercell in r²SCAN, and for the small one in the other two.", "In each of those, force constants were calculated for the guest and its first neighbours, and for any far-moved or spin-bearing atoms and their neighbours, by moves of ±0.02 Å, with symmetry used for equivalent atoms. In r²SCAN's small supercell that was done for the nearest 22 atoms, out to about the second neighbours, and every method takes the outer ones' part from there. HSE06 and PBEsol take the change from the small supercell to the large one from r²SCAN. Further out, to about 9 Å, the change in the force constants comes from the defect's strain and the pure crystal's third-order constants.", "Each phonon's rate of scattering is the T-matrix's, which holds to all orders for one defect in an endless crystal (after Mingo and others, 2010). It's averaged over the defect's orientations, multiplied by the concentration, and added to the phonon's other rates. A rate that is given for a frequency is a weighted mean over the phonons within about 12% of it, each scaled to it as the fourth power (or within about 20% and as the square, for the pure crystal's). So near a sharp resonance it can be far from the rate at that very frequency. Mass and bonds interfere, so their separate parts don't add up to the whole. A resonance here is a frequency at which one scattering channel's phase shift rises through an odd multiple of π/2, where that channel scatters as strongly as it can. It may be sharp or very broad, and is counted only if the shift goes on by at least 0.1π before it falls back. The shifts are found with the crystal's spectrum smoothed over about 0.2% of its highest frequency, so a resonance that needs a sharper feature of that spectrum, such as a flat band's edge, isn't counted. In 200 tests on coarser grids of frequencies and wavevectors, 96% gave the same result within 3%. In the others the lowest resonance moved by up to 60%, or was found on only one grid.", "The pure crystal was relaxed in each method, at 0 K and with no thermal expansion. HSE06's was relaxed in r²SCAN with the hybrid's change in the forces and stress added, as found in a supercell of 63 atoms.", "Its harmonic force constants come from moving each atom by ±0.02 Å, in r²SCAN in a supercell of 224 atoms. HSE06's and PBEsol's are those, plus the method's own difference from r²SCAN in 63 atoms. Each supercell has one k-point, away from Γ, and a cutoff of 420 eV. The dipoles' long-range part has VASP's Born charges in PBEsol, and the electronic permittivity in r²SCAN from our DFT code. It's multiplied by 1.07 in HSE06 and 0.89 in PBEsol, as fitted to their distant force constants.", "Its third- and fourth-order constants were fitted to the forces in small, randomly shaken supercells, in r²SCAN and in PBEsol. HSE06 has no fit of its own. It takes r²SCAN's, with the third order multiplied by 0.97, the ratio of the two methods' cubic forces in one shaken supercell.", "The conductivity is the lattice's alone, with three-phonon, four-phonon and natural isotope scattering, and is a mean over directions unless one is named. Relaxation times were summed over a mesh of 4,761 wavevectors, except in the three lowest branches, which our own script summed over 6,000 distinct ones that crowd towards Γ. There the three- and four-phonon rates are interpolated, with the three-phonon ones near Γ calculated on meshes two and four times as fine. For longer waves than were calculated, both are taken to fall as the square of the frequency. What the full solution of the Boltzmann equation adds to the relaxation times' result was taken from a mesh of 729 wavevectors, and the tunnelling between branches was added."], "known_error": "This method missed our pass mark against measurements at 300 K. For 11 impurities that give few free carriers, r²SCAN's added thermal resistivity is typically off by a factor of 1.6, either way, where the mark was 1.5. The worst three are off by 2.5 to 3, and the conductivity itself typically by 22%. Of 21 pairs of their samples that differ clearly, 15 are in the right order. A twelfth impurity gave no result. No oxide is in that check. It's much worse for dopants that give free carriers. For five in Si, 3C-SiC and GaN, the measured added resistivity is typically four times r²SCAN's, and can be far more, probably because the carriers' own scattering is left out. So these values aren't those of a crystal with that many free carriers. The change in the force constants is cut off beyond the nearest atoms, in every method alike. Against r²SCAN's own forces for a frozen sound wave, on ten dopants, that put the bonds' part of the scattering off by about 10% in the middle of the acoustic band, and by a typical factor of 1.5 (2.7 at worst) at the lowest frequencies tested, either way. Against published calculations of 12 defects, r²SCAN's added resistivity is within 40% for nine. For three shallow dopants it's about two to four times smaller than theirs, which we haven't explained."}, "results": {"r²SCAN": {"mean_conductivity_at_300_K_without_free_carriers_W_per_m_K": {"pure": 24.6, "1e17 per cm³": 24.6, "1e18 per cm³": 24.0, "1e19 per cm³": 20.5, "1e20 per cm³": 12.0, "1e21 per cm³": 4.99}, "defects_per_cm3_that_lower_it_by": {"a tenth": 5e+18, "half": 9.2e+19}, "with_1e20_defects_per_cm3": {"fall_at_300_K_percent": 51, "added_thermal_resistivity_at_300_K_m_K_per_kW": 43, "conductivity_at_300_K_with_part_of_the_scattering_W_per_m_K": {"the change of mass alone": 24.6, "the change of the bonds alone": 12.0}, "other_conductivities_W_per_m_K": {"across c, at 300 K": {"pure": 27.8, "with_defects": 13.0}, "along c, at 300 K": {"pure": 18.2, "with_defects": 9.81}, "at 200 K": {"pure": 43.5, "with_defects": 16.7}, "at 400 K": {"pure": 17.2, "with_defects": 9.56}, "at 600 K": {"pure": 10.6, "with_defects": 6.85}, "with boundaries that limit free paths to 20 nm, at 300 K": {"pure": 5.76, "with_defects": 3.72}, "with boundaries that limit free paths to 100 nm, at 300 K": {"pure": 10.4, "with_defects": 5.11}, "with boundaries that limit free paths to 1000 nm, at 300 K": {"pure": 17.0, "with_defects": 7.02}}, "below_which_half_of_the_heat_is_carried_by_relaxation_times_at_300_K": {"frequency_THz": {"pure": 1.7}, "free_path_nm": {"pure": 180}}, "mean_scattering_rates_of_phonons_at_300_K_per_ns": {"0.5 THz": {"by_their_mass_alone": 0.00017, "in_the_pure_crystal": 1.8}, "1 THz": {"by_their_mass_alone": 0.0026, "in_the_pure_crystal": 8.0}, "1.5 THz": {"by_their_mass_alone": 0.012, "in_the_pure_crystal": 21}, "2 THz": {"by_their_mass_alone": 0.031, "in_the_pure_crystal": 37}, "3 THz": {"by_their_mass_alone": 0.26, "in_the_pure_crystal": 130}, "4 THz": {"by_their_mass_alone": 0.39}}}, "lowest_resonance": {"frequency_THz": 1.2}, "the_guest's_neighbours": [{"to": "3 O", "distance_Å": 1.63, "stretching_constant_eV_per_Å2": 23.9}, {"to": "1 O", "distance_Å": 1.69, "stretching_constant_eV_per_Å2": 16.3}, {"to": "1 In", "distance_Å": 2.81, "stretching_constant_eV_per_Å2": 3.7}, {"to": "2 In", "distance_Å": 3.62}, {"to": "1 Zn", "distance_Å": 5.21, "stretching_constant_eV_per_Å2": 0.7}], "O's_neighbours_in_the_pure_crystal": [{"to": "1 Zn", "distance_Å": 1.97, "stretching_constant_eV_per_Å2": 5.5}, {"to": "3 In", "distance_Å": 2.19, "stretching_constant_eV_per_Å2": 4.4}], "principal_stiffnesses_against_moving_that_atom_alone_eV_per_Å2": {"Si": [32.1, 45.5, 47.9], "O in the pure crystal": [9.9, 9.9, 16.4]}}, "HSE06": {"no_result": "Set in the endless crystal, the defect's force constants in HSE06 leave one distortion unstable, though the supercell showed no clear instability. So it lies too near an instability for harmonic scattering rates."}, "PBEsol": {"mean_conductivity_at_300_K_without_free_carriers_W_per_m_K": {"pure": 23.3, "1e17 per cm³": 23.3, "1e18 per cm³": 22.8, "1e19 per cm³": 19.5, "1e20 per cm³": 11.5, "1e21 per cm³": 4.83}, "defects_per_cm3_that_lower_it_by": {"a tenth": 5.2e+18, "half": 9.5e+19}, "with_1e20_defects_per_cm3": {"fall_at_300_K_percent": 51, "added_thermal_resistivity_at_300_K_m_K_per_kW": 44, "conductivity_at_300_K_with_part_of_the_scattering_W_per_m_K": {"the change of mass alone": 23.3, "the change of the bonds alone": 11.5}, "other_conductivities_W_per_m_K": {"across c, at 300 K": {"pure": 26.2, "with_defects": 12.5}, "along c, at 300 K": {"pure": 17.5, "with_defects": 9.5}, "at 200 K": {"pure": 41.0, "with_defects": 16.1}, "at 400 K": {"pure": 16.3, "with_defects": 9.13}, "at 600 K": {"pure": 10.2, "with_defects": 6.63}, "with boundaries that limit free paths to 20 nm, at 300 K": {"pure": 5.48, "with_defects": 3.56}, "with boundaries that limit free paths to 100 nm, at 300 K": {"pure": 9.81, "with_defects": 4.9}, "with boundaries that limit free paths to 1000 nm, at 300 K": {"pure": 16.0, "with_defects": 6.76}}, "below_which_half_of_the_heat_is_carried_by_relaxation_times_at_300_K": {"frequency_THz": {"pure": 1.6}, "free_path_nm": {"pure": 190}}, "mean_scattering_rates_of_phonons_at_300_K_per_ns": {"0.5 THz": {"by_their_mass_alone": 0.00019, "in_the_pure_crystal": 1.9}, "1 THz": {"by_their_mass_alone": 0.0029, "in_the_pure_crystal": 8.4}, "1.5 THz": {"by_their_mass_alone": 0.013, "in_the_pure_crystal": 22}, "2 THz": {"by_their_mass_alone": 0.036, "in_the_pure_crystal": 40}, "3 THz": {"by_their_mass_alone": 0.19, "in_the_pure_crystal": 120}, "4 THz": {"by_their_mass_alone": 0.49, "in_the_pure_crystal": 190}}}, "lowest_resonance": {"frequency_THz": 1.2}, "the_guest's_neighbours": [{"to": "1 O", "distance_Å": 1.64, "stretching_constant_eV_per_Å2": 22.7}, {"to": "2 O", "distance_Å": 1.65, "stretching_constant_eV_per_Å2": 20.9}, {"to": "1 O", "distance_Å": 1.7, "stretching_constant_eV_per_Å2": 15.9}, {"to": "1 In"}, {"to": "1 In"}, {"to": "1 In"}, {"to": "1 Zn", "stretching_constant_eV_per_Å2": 1.0}], "O's_neighbours_in_the_pure_crystal": [{"to": "1 Zn", "distance_Å": 1.97, "stretching_constant_eV_per_Å2": 5.4}, {"to": "3 In", "distance_Å": 2.19, "stretching_constant_eV_per_Å2": 4.2}], "principal_stiffnesses_against_moving_that_atom_alone_eV_per_Å2": {"Si": [28.3, 42.1, 44.6], "O in the pure crystal": [9.3, 9.3, 15.6]}}}, "structure": {"host": {"cell_in_Å": {"r²SCAN": {"a": 3.317, "c": 25.809}, "HSE06": {"a": 3.313, "c": 25.837}, "PBEsol": {"a": 3.317, "c": 25.791}}, "sites_in_r²SCAN": [["Zn", "3a", 0.0, 0.0, -0.0004], ["In", "3a", 0.0, 0.0, 0.2153], ["Ga", "3a", 0.0, 0.0, 0.4313], ["O", "3a", 0.0, 0.0, 0.0973], ["O", "3a", 0.0, 0.0, 0.3548], ["O", "3a", 0.0, 0.0, 0.507], ["O", "3a", 0.0, 0.0, 0.9232]], "starting_structure": "a calculated one from the Materials Project"}, "the_guest's_place_in_r²SCAN_as_fractions_of_the_cell": [0.333, 0.666, 0.829], "nearby_atoms_in_r²SCAN_in_Å_from_the_guest_with_x_along_a_and_y_in_the_plane_of_a_and_b": [["Si", 0.0, 0.0, 0.0], ["O", -1.4, -0.8, 0.27], ["O", -0.01, 1.61, 0.27], ["O", 1.39, -0.8, 0.25], ["O", -0.02, 0.01, -1.69], ["Ga", 1.77, -1.02, -1.9], ["In", -0.37, 0.21, 2.77], ["Ga", -1.77, -1.02, -1.93], ["Ga", 0.0, 2.04, -1.93], ["O", -0.02, -1.91, 2.56], ["O", 1.65, 0.97, 2.56]]}, "notes": {"on all the methods": ["These values are for this defect alone, spread at random, with no clusters or precipitates. The higher concentrations may be far more than the crystal can dissolve.", "A charged defect comes with free carriers or with other defects that balance its charge, and their own scattering is left out, as is any heat that carriers conduct. For a shallow dopant, the free carriers can scatter more than the dopant does.", "The charge's pull on the ions is included only within the supercell. In 16 tests in r²SCAN, carrying it on to 11 Å by Coulomb's law typically raised the added resistivity by about 10% (from −4 to +21%), so it's probably a little low here, unless other charges screen that pull. The rates at the lowest frequencies typically rose by half, and at most nearly threefold, while some others fell. In 56 more tests it moved the lowest resonance by over 10% in about a tenth, and at most by a factor of two.", "In r²SCAN the guest has moved 3.1 Å off the site of the O that it replaces, so it isn't a plain substitution, and is more like an interstitial beside a vacancy.", "In r²SCAN the defect has less symmetry in the small supercell than in the large one. So where HSE06 and PBEsol split neighbours or stiffnesses that are alike in r²SCAN, that's probably their small supercell's doing.", "Spin–orbit coupling is left out.", "In r²SCAN, the added resistivity at 1e20 per cm³ changes by 0.28% without the finest mesh of wavevectors, by relaxation times, and by 1.2% if the second neighbours' own force constants come from the strain alone.", "The real material's atoms are disordered, which scatters phonons strongly. This ordered model conducts much better, so a defect lowers its conductivity by a larger share.", "The pure crystal's own force constants and scattering rates were calculated once beforehand, in 1,491 core-hours, which the runs below leave out.", "VASP prints its BRMIX warning once in a charged cell's first, rough run, since that starts from neutral atoms' density. That one is harmless."], "on r²SCAN": ["An atom beside the defect is held so loosely that it would move by 0.18 Å (root mean square) along its softest direction at 300 K, against 0.09 Å in the pure crystal. Harmonic force constants describe that poorly, so these values are rough."], "on PBEsol": ["One distortion of the atoms around the defect is nearly unstable, with 2.4% of its stiffness in the pure crystal. Small errors in the force constants then matter much, so these values are rough."]}, "run_times": ["r²SCAN relaxation in VASP, 2 runs (63 atoms): 624 to 1,508 s each on 16 vCPUs (AMD EPYC).", "r²SCAN force constants in VASP, 5 runs (63 atoms): 1,812 to 8,322 s each on 16 vCPUs (AMD EPYC, Intel Xeon).", "the change in the force constants, and the supercell's stability, 8 runs: 1 to 2 s each on 4 vCPUs (AMD EPYC, Intel Xeon).", "r²SCAN relaxation in VASP, 5 runs (175 atoms): 727 to 2,635 s each on 32 vCPUs (AMD EPYC, Intel Xeon).", "r²SCAN force constants in VASP, 11 runs (175 atoms): 2,525 to 5,574 s each on 32 vCPUs (AMD EPYC, Intel Xeon).", "the T-matrix, and the Boltzmann equation in phono3py, 2 runs: 219 to 245 s each on 16 vCPUs (Intel Xeon).", "the scattering's phase shifts, for any resonances, 2 runs: 77 to 90 s each on 16 vCPUs (AMD EPYC).", "HSE06 relaxation in VASP, 2 runs (63 atoms): 1,228 to 1,552 s each on 16 vCPUs (AMD EPYC).", "HSE06 force constants in VASP, 12 runs (63 atoms): 1,646 to 3,165 s each on 16 vCPUs (AMD EPYC, Intel Xeon).", "the T-matrix, and the Boltzmann equation in phono3py, with no result: 28 s on 16 vCPUs (Intel Xeon).", "PBEsol relaxation in VASP (63 atoms): 622 s on 16 vCPUs (Intel Xeon).", "PBEsol force constants in VASP (63 atoms): 3,101 s on 16 vCPUs (Intel Xeon)."]}